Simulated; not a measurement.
{"formula": "Li2PbSnSeS3", "space_group": "Cm", "property": "refractive index and optical absorption", "method": {"name": "r²SCAN with spin–orbit coupling, by independent particles, with the shift that would give HSE06's gap without the coupling, and without excitons, local fields or phonons", "program": "dft", "known_error": "In our tests it missed 15 measured gaps of compounds of Tl, Pb or Bi by 0.4 eV on average, mostly too low, and eight refractive indices were 4% too high."}, "notes": ["Each transition is smeared by 0.1 eV, which limits how well an onset is placed.", "The remaining notes are on the crystal's structure and ground state.", "The gap in r²SCAN is typically 20 to 30% too narrow, by our tests.", "With spin–orbit coupling a gap in r²SCAN is usually too narrow, so it needn't be nearer the real one than the gap without."], "structure": {"cell": {"a": 8.304, "b": 9.458, "c": 6.296, "beta": 130.67}, "sites": [["Li", "4b", 0, 0.2403, 0], ["Pb", "2a", 0.4998, 0, 0.4557], ["Sn", "2a", 0.0219, 0, 0.5176], ["Se", "2a", 0.6308, 0, 0.0935], ["S", "2a", 0.0732, 0, 0.9411], ["S", "4b", 0.1764, 0.2103, 0.5046]], "relaxed_in": "r²SCAN", "starting_structure": "a calculated one from the Open Quantum Materials Database"}, "values": {"refractive_index_at_long_wavelengths": 2.64, "electronic_permittivity": 6.94, "refractive_index_at_589_nm": 3.04, "refractive_index_at_589_nm_by_polarisation": {"at 28° from a": 2.9, "along b": 3.08, "at 12° from c": 3.14}, "birefringence_at_long_wavelengths": 0.088, "birefringence_at_589_nm": 0.244, "abbe_number": null, "onset_of_direct_absorption_at_1_per_μm_eV": 2.2, "onset_above_band_gap_eV": 0.08, "onset_of_direct_absorption_at_10_per_μm_eV": 2.74, "direct_absorption_at_589_nm_per_μm": 0, "efficiency_of_an_ideal_solar_cell_0.5_μm_thick_by_direct_absorption_percent": 17.3}, "ground_state": {"method": "r²SCAN", "program": "dft", "energy_above_hull_meV_per_atom": 34, "magnetic_order": "none"}, "notes_on_the_results": {"notes": ["Every transition is moved up by 0.41 eV, which without the coupling would make the least direct gap 2.91 eV, as in HSE06. The coupling narrows r²SCAN's least direct gap by 0.71 eV, to 1.79 eV, which the shift makes 2.20 eV. It narrows r²SCAN's band gap by 0.60 eV, and the same change turns the 2.73 eV in HSE06 into 2.13 eV.", "Some polarisation reaches 1 per μm at 2.20 eV, and at 2.34 eV all of them do, a spread of 0.14 eV. The first polarisation lies along b and the last at 22° from a, 90° apart.", "Up to 9 eV, the mean ε₂, smoothed by 0.1 eV, has peaks of 8.1 at 4.2 eV and 8.2 at 6.6 eV.", "The mean index rises by 0.3726 from 656 to 486 nm, for an Abbe number of 5.5, which doesn't count, since the crystal absorbs at or near those wavelengths.", "Sunlight (AM1.5G) offers 12.0 mA/cm² above the band gap of 2.13 eV, of which a film 500 nm thick on a mirror, with no reflection at its front, absorbs 10.3 by direct transitions. With only the radiative loss of a perfect absorber with that gap, a film's efficiency would be 17.3%.", "Without the coupling, by the same functional and shift, absorption would reach 1 per μm at 2.91 eV, which is 0.18 eV above its band gap of 2.73 eV; the index at 589 nm would be 2.83; the Abbe number would be 6.9; a film's efficiency would be 5.1%."]}, "run_times": {"this_property": ["r²SCAN single point (8 atoms, 60 k-points): 15 s on 4 vCPUs (Intel Xeon).", "HSE06 single point with band energies (8 atoms, 60 k-points, bands at 11 k-points): 29 s on 16 vCPUs (Intel Xeon).", "r²SCAN+SOC single point with band energies (8 atoms, 60 k-points, with a search for the band edges over many further k-points): 11 s on 16 vCPUs (AMD EPYC).", "r²SCAN+SOC single point with independent-particle optics (8 atoms, 105 k-points, 2,835-point k-mesh for the optics, 140 bands): 11 min on 16 vCPUs (Intel Xeon).", "r²SCAN single point with independent-particle optics (8 atoms, 105 k-points, 2,835-point k-mesh for the optics, 70 bands): 2.0 min on 16 vCPUs (Intel Xeon).", "r²SCAN single point with independent-particle optics (8 atoms, 90 k-points, 70 bands, k·p interpolation between the k-points): 62 s on 4 vCPUs (Intel Xeon).", "Together these used 3.6 vCPU-hours."]}}